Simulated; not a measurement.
{"formula": "Y3CF3", "space_group": "R-3", "property": "electric field gradients and quadrupole couplings", "method": {"name": "r²SCAN", "program": "dft", "known_error": "In our tests on 74 crystals, none a known magnet or with a U, 83 quadrupole couplings lay typically 10% from the measured ones, but small ones can be far off, and in four salts with nearly degenerate d orbitals Fe's Mössbauer splittings were mostly 1.6 to 3 times too large."}, "notes": ["The gradients are for atoms at rest. Vzz is the tensor's principal value of largest size.", "The gradients are those of the magnetic state, whose order, uneven filling of the orbitals or slight distortion can give a site a gradient or an asymmetry that the structure's symmetry forbids. Where it makes a site's atoms differ, the largest is given.", "The remaining notes are on the crystal's structure and ground state.", "Without a U, r²SCAN can turn an insulating oxide or halide with moments into a metal."], "caution": "Some of these results are doubtful; see the notes after them.", "values": {"sites": {"Y": {"Vzz_1e21_V_per_m2": 9.49, "asymmetry": 0.34}, "C": {"Vzz_1e21_V_per_m2": -0.01}, "F": {"Vzz_1e21_V_per_m2": -1.06, "asymmetry": 0.47}}}, "structure": {"cell": {"a": 6.369, "c": 19.085}, "sites": [["Y", "18f", 0.0005, 0.3588, 0.4264], ["C", "6c", 0, 0, 0.167], ["F", "18f", 0.0073, 0.3078, 0.6289]], "relaxed_in": "r²SCAN", "starting_structure": "a calculated one from the Alexandria database"}, "ground_state": {"method": "r²SCAN", "program": "dft", "energy_above_hull_meV_per_atom": 90, "magnetic_order": "ferromagnetic", "kind_of_order_is_decided_in_this_method": false}, "notes_on_the_results": {"notes": ["By Löwdin's projections, C's p orbital along the axis of Vzz holds 1.21 electrons, and the two across it 1.18 each on average. These counts move charge from anions to cations, so they compare only between sites with like neighbours, and to about 0.03 electron. In our tests an imbalance of under 0.2 electron followed the gradient poorly.", "At Y and F, a coarser mesh of k-points may change the gradient by up to a quarter, or by 0.04 × 10²¹ V/m² where it is small.", "At C the asymmetry comes out as 0.00, with Vzz along c. Only Vzz is given as a value, and it shows only that the gradient is near zero, since in a metal so small a one may be mostly the k-mesh's noise.", "The remaining notes are on the crystal's structure and ground state.", "DFT often gives a metal weak moments that the real one lacks, so this one's may not be real."]}, "run_times": {"this_property": ["r²SCAN single point with electric field gradients, 2 runs (14 atoms, spin-polarised): 24 s (432 k-points) and 55 s (800 k-points) on 16 vCPUs (AMD EPYC).", "r²SCAN single point (14 atoms, 432 k-points, spin-polarised): 36 s on 16 vCPUs (AMD EPYC).", "Together these used 31 vCPU-minutes."]}}